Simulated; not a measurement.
{"formula": "C26H24Cl2N8NiO10S2", "space_group": "P-1", "property": "orbital make-up of the electronic states", "method": {"name": "r²SCAN+rVV10, with Löwdin's projections of the states", "program": "our DFT code", "known_error": "In our tests on 61 crystals, our DFT code and VASP agreed within 0.05 eV on a centre and 1 point on a share nine times in ten, but another choice of orbitals often changes a share by 10 to 60% of itself, and typically moves a centre by 0.1 eV, or by 0.3 for an early metal's d and 0.7 for a metal's p."}, "notes": ["Our DFT code projects the states on free atoms' orbitals, made orthogonal by Löwdin's method, and our own script averages over energy, so counts and shares are approximate.", "A shell's centre is the mean energy of the middle 80% of its filled states, over all its element's atoms, and its marks are the means around their 10% and 90% points. Its count includes its share of the bonds, so a formally empty shell has one too.", "What a shell has below the lowest energy that is counted, as in the 2s bands of N, O and F, is left out, so its count can be short.", "Energies are from the valence-band top, and states are counted down to −12 eV. A shell may have gaps between its marks, so its centre is a mean and needn't be a level. Weight in a distant band can pull a mark far out, and the centre too.", "The shares of the highest filled and the lowest empty state are means over any states that are degenerate with them. Those within 0.3 eV can differ, since a flatter band nearby can outweigh that state.", "The rest of the states lies in shells that aren't named, such as most elements' outer s, or in no orbital, as between the atoms. Most metals' empty p shells aren't projected on, so their neighbours' counts and shares take in part of that weight.", "The remaining notes are on the crystal's structure and ground state.", "Without a U, the gap in r²SCAN+rVV10 of a compound with moments on an open d shell can be several times too narrow.", "r²SCAN+rVV10 can choose the wrong magnetic order, or give one to a crystal that really has none."], "caution": "The crystal's structure or ground state is in some doubt; see the notes after the results.", "structure": {"cell": {"a": 8.751, "b": 9.424, "c": 9.42, "alpha": 87.94, "beta": 89.49, "gamma": 73.51}, "sites": [["Ni", "1a", 0, 0, 0], ["C", "2i", 0.0238, 0.7482, 0.5361], ["C", "2i", 0.0314, 0.4633, 0.2851], ["C", "2i", 0.0687, 0.5708, 0.186], ["C", "2i", 0.1154, 0.5063, 0.6462], ["C", "2i", 0.119, 0.2329, 0.3906], ["C", "2i", 0.143, 0.6154, 0.555], ["C", "2i", 0.1734, 0.6952, 0.0031], ["C", "2i", 0.2348, 0.9645, 0.7469], ["C", "2i", 0.2464, 0.7558, 0.8861], ["C", "2i", 0.3046, 0.0808, 0.0701], ["C", "2i", 0.3619, 0.8867, 0.6648], ["C", "2i", 0.375, 0.6715, 0.8106], ["C", "2i", 0.4338, 0.7382, 0.6973], ["O", "2i", 0.1701, 0.0414, 0.1294], ["O", "2i", 0.2919, 0.8228, 0.3211], ["O", "2i", 0.4382, 0.1839, 0.6419], ["O", "2i", 0.4845, 0.595, 0.3717], ["O", "2i", 0.4883, 0.7192, 0.1488], ["N", "2i", 0.0075, 0.2881, 0.8246], ["N", "2i", 0.0533, 0.7822, 0.0722], ["N", "2i", 0.147, 0.3356, 0.3018], ["N", "2i", 0.177, 0.901, 0.8556], ["H", "2i", 0.042, 0.835, 0.4653], ["H", "2i", 0.1787, 0.0818, 0.7273], ["H", "2i", 0.2039, 0.4006, 0.6641], ["H", "2i", 0.2149, 0.1306, 0.4034], ["H", "2i", 0.2114, 0.9603, 0.1998], ["H", "2i", 0.2559, 0.5969, 0.5001], ["H", "2i", 0.2616, 0.1651, 0.9863], ["H", "2i", 0.3622, 0.1264, 0.1522], ["H", "2i", 0.3889, -0.0159, 0.0259], ["H", "2i", 0.404, 0.943, 0.5775], ["H", "2i", 0.4259, 0.5551, 0.8381], ["H", "2i", 0.4671, 0.3252, 0.3645], ["S", "2i", 0.2237, 0.515, 0.0657], ["Cl", "2i", 0.4587, 0.7374, 0.2996]], "relaxed_in": "r²SCAN+rVV10", "starting_structure": "a measured one from the Crystallography Open Database"}, "values": {"filled_shells": {"Ni 3d": {"electrons_per_atom": 8.3, "centre_eV": -1.53, "lower_mark_eV": -4.5, "upper_mark_eV": -0.3}, "C 2p": {"electrons_per_atom": 2.7, "centre_eV": -5.25, "lower_mark_eV": -9.8, "upper_mark_eV": -1.6}, "O 2p": {"electrons_per_atom": 4.7, "centre_eV": -3.87, "lower_mark_eV": -8.2, "upper_mark_eV": -1.3}, "N 2p": {"electrons_per_atom": 3.4, "centre_eV": -4.47, "lower_mark_eV": -9.5, "upper_mark_eV": -1.2}, "H 1s": {"electrons_per_atom": 0.6, "centre_eV": -5.75, "lower_mark_eV": -9.7, "upper_mark_eV": -2.9}, "S 3p": {"electrons_per_atom": 3.7, "centre_eV": -4.25, "lower_mark_eV": -8.3, "upper_mark_eV": -1.9}, "Cl 3p": {"electrons_per_atom": 1.4, "centre_eV": -8.25, "lower_mark_eV": -8.7, "upper_mark_eV": -6.4}}, "shares_within_0.3_eV_of_the_valence_band_top_percent": {"Ni 3d": 39, "N 2p": 36, "C 2p": 7, "H 1s": 2, "S 3p": 1, "O 2p": 1, "the rest": 14}, "shares_within_0.3_eV_of_the_conduction_band_bottom_percent": {"C 2p": 60, "N 2p": 21, "S 3p": 15, "the rest": 3}, "shares_of_the_highest_filled_state_percent": {"Ni 3d": 39, "N 2p": 36, "C 2p": 7, "H 1s": 2, "S 3p": 2, "O 2p": 1, "the rest": 14}, "shares_of_the_lowest_empty_state_percent": {"C 2p": 60, "N 2p": 21, "S 3p": 15, "the rest": 4}, "other_spins_edge_below_the_valence_band_top_eV": 0.41, "other_spins_edge_above_the_conduction_band_bottom_eV": 0.01, "top_and_bottom_have_opposite_spins": false}, "ground_state": {"method": "r²SCAN+rVV10", "program": "our DFT code", "energy_above_hull_meV_per_atom": 486, "magnetic_order": "ferromagnetic", "kind_of_order_is_decided_in_this_method": false}, "notes_on_the_results": {"notes": ["The remaining notes are on the crystal's structure and ground state.", "The magnetic order is undecided, since the lowest states are too close to rank with confidence. The spins lie 8.8 Å or more apart and hardly couple, so they would be paramagnetic at all but the lowest temperatures."]}, "run_times": {"this_property": ["Our DFT code, r²SCAN+rVV10 single point with density of states (73 atoms, 3×3×3 k-mesh, 252-point k-mesh for the density of states, spin-polarised): 10 min on 16 vCPUs (Intel Xeon)."]}}